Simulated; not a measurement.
{"formula": "TlAgMgF6", "space_group": "P4_2nm", "property": "orbital make-up of the electronic states", "method": {"name": "r²SCAN, with Löwdin's projections of the states", "program": "our DFT code", "known_error": "In our tests on 61 crystals, our DFT code and VASP agreed within 0.05 eV on a centre and 1 point on a share nine times in ten, but another choice of orbitals often changes a share by 10 to 60% of itself, and typically moves a centre by 0.1 eV, or by 0.3 for an early metal's d and 0.7 for a metal's p."}, "notes": ["Our DFT code projects the states on free atoms' orbitals, made orthogonal by Löwdin's method, and our own script averages over energy, so counts and shares are approximate.", "A shell's centre is the mean energy of the middle 80% of its filled states, over all its element's atoms, and its marks are the means around their 10% and 90% points. Its count includes its share of the bonds, so a formally empty shell has one too.", "What a shell has below the lowest energy that is counted, as in the 2s bands of N, O and F, is left out, so its count can be short.", "Energies are from the valence-band top, and states are counted down to −12 eV, or −17 for Tl 6s. A shell may have gaps between its marks, so its centre is a mean and needn't be a level. Weight in a distant band can pull a mark far out, and the centre too.", "The shares of the highest filled and the lowest empty state are means over any states that are degenerate with them. Those within 0.3 eV can differ, since a flatter band nearby can outweigh that state.", "The rest of the states lies in shells that aren't named, such as most elements' outer s, or in no orbital, as between the atoms. At the lowest empty state it is so large that the named shells are a poor description. Most metals' empty p shells aren't projected on, so their neighbours' counts and shares take in part of that weight.", "These states are calculated without spin–orbit coupling, which would split Tl 6p.", "The remaining notes are on the crystal's structure and ground state.", "r²SCAN puts Cu's and Ag's filled d levels too high, so such a compound's gap is typically 1 to 2 eV too narrow, and can close."], "structure": {"cell": {"a": 5.084, "c": 10.063}, "sites": [["Tl", "2a", 0, 0, 0], ["Ag", "2a", 0, 0, 0.3299], ["Mg", "2a", 0, 0, 0.663], ["F", "4c", 0.1748, 0.1748, 0.8204], ["F", "4c", 0.2004, 0.2004, 0.5248], ["F", "4c", 0.2243, 0.2243, 0.1464]], "relaxed_in": "r²SCAN", "starting_structure": "a calculated one from the Alexandria database"}, "values": {"filled_shells": {"Tl 6s": {"electrons_per_atom": 0.6, "centre_eV": -7.24, "lower_mark_eV": -7.4, "upper_mark_eV": -5.6}, "Tl 6p": {"electrons_per_atom": 0.5, "centre_eV": -5.07, "lower_mark_eV": -5.8, "upper_mark_eV": -3.9}, "Ag 4d": {"electrons_per_atom": 9.9, "centre_eV": -0.81, "lower_mark_eV": -2.5, "upper_mark_eV": -0.2}, "F 2p": {"electrons_per_atom": 5.7, "centre_eV": -4.16, "lower_mark_eV": -5.9, "upper_mark_eV": -3.1}}, "shares_within_0.3_eV_of_the_valence_band_top_percent": {"Ag 4d": 81, "F 2p": 17, "Tl 6s": 1, "the rest": 2}, "shares_within_0.3_eV_of_the_conduction_band_bottom_percent": {"Tl 6s": 42, "F 2p": 19, "Tl 6p": 1, "Ag 4d": 1, "the rest": 37}, "shares_of_the_highest_filled_state_percent": {"Ag 4d": 78, "F 2p": 20, "the rest": 1}, "shares_of_the_lowest_empty_state_percent": {"Tl 6s": 41, "F 2p": 16, "Ag 4d": 1, "the rest": 42}}, "ground_state": {"method": "r²SCAN", "program": "our DFT code", "energy_above_hull_meV_per_atom": 47, "magnetic_order": "none"}, "run_times": {"this_property": ["Our DFT code, r²SCAN single point with density of states (18 atoms, 108 k-points, 726-point k-mesh for the density of states): 49 s on 16 vCPUs (Intel Xeon)."]}}